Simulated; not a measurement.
{"title": "A matched pair for the selective deposition of Al₂O₃: Al(iBu)₃, with aniline as the inhibitor, on Mo(110) and on SiO₂", "precursor": "Al(iBu)₃ [triisobutylaluminium]", "inhibitor": "aniline", "co-reactant": "H₂O [water]", "series": ["Selective deposition: Al(iBu)₃ [triisobutylaluminium], after aniline, on two surfaces. The first is each member in turn, and the second is amorphous SiO₂ with 4.1 OH per nm²", "Selective deposition: each precursor, after aniline, on two surfaces. The first is bare Mo(110), and the second is amorphous SiO₂ with 4.1 OH per nm²"], "method": "Plane-wave PAW DFT, on periodic slabs. Learned potentials quenched any glass and proposed the poses and paths, and r²SCAN+rVV10 refined the lowest, so it gives the structures, bond lengths and charges. The other functionals' energies are single points on those structures, with hybrids only where the slab has a gap. A lower pose or path may exist, and only a few sorts of first reaction were searched. On a layer those were up to three sorts at what is left of the surface, and one attack on the inhibitor.", "known_errors": "Such calculations failed our test of whether they predict a measured selectivity. A kinetic rule, which we fixed beforehand, turned their energies into a call of growth on one surface, on the other, or with no selectivity. It was right for 22 of 50 published cases (44%), where always saying “no selectivity” is right for 25. Of the 25 selective cases it got 6 and had 3 backwards, and it called 9 of the other 25 selective. Where all the functionals agreed it was right for 19 of 38. On 24 further cases it got 11, as does that same guess. This tests the slabs, the energies and that rule together, and says nothing of any one energy's accuracy. The simpler comparisons of rates that are given here weren't tested themselves, and neither they nor the methods' agreement should be read as a forecast of whether or where a film grows. Each surface is one small, ideal patch, which is taken to stay as it is. A rate is that of the most reactive site that was found, however scarce, so a face with few such sites can seem as reactive as one with many. Steps, grain boundaries, dirt, later reactions, the precursor's decomposition in the gas and the growth of nuclei are left out, so a ratio of first steps' rates isn't a film's selectivity. This method's transition states missed our check against measurements: r²SCAN+rVV10 put 18 of 19, mostly of small molecules on silicon and metals, lower against the gas than experiments do, and was off by 0.38 eV on average (76% of their mean size, or 3.7 decades in a rate at 250 °C), and rev-vdW-DF2 by 0.30 eV (59%). A second check judged r²SCAN+rVV10's mean errors by pass marks that we fixed beforehand. Its measurements are mostly of small molecules, and its desorptions mostly of weakly bound ones, near 200 K. The 55 free-energy barriers to desorption from metals were 22% off, mostly too high, which passes, but is no better than guessing one value for all (rev-vdW-DF2 was 30% off, mostly too low, and misses). Without Au and Ag r²SCAN+rVV10's error is 32%, which would miss. The 31 on bare oxides and graphite were 18% off, which passes (rev-vdW-DF2 was 29% off, and misses). The 20 prefactors of desorption were 1.5 decades off, mostly too high, which only just passes, but is no better than guessing one value for all. The 16 free-energy barriers to a first reaction on metals were 26% off, mostly too low, which misses (rev-vdW-DF2 was 26% off, mostly too low, and misses). The 14 free-energy barriers to a layer's decomposition on metals were 51% off, mostly too high, which misses, and is no better than guessing one value for all (rev-vdW-DF2 was 50% off, and misses). The worst was four times too high, in a perfect layer that left its fragments no free site, and 3 more layers gave no value. The 10 chances that a precursor reacts at a collision were 4.2 decades off, too high in 8, which misses, and is no better than guessing one value for all (rev-vdW-DF2 was 4.0 decades off, too high in 8, and misses). About half of those references are our estimates from the dose that saturates a face, whereas the calculation is for its best site. The 12 chances that H₂ or CH₄ reacts at a collision with a metal were 1.6 decades off, too high in 12, which passes (rev-vdW-DF2 was 1.0 decades off, too high in 10, and passes). The 43 full layers' densities were 27% off, which misses. On metals the outcome was right for 42 of 43 molecules that react on heating, and 18 of 27 that leave whole, which misses. Another 5 of its slowest cases hadn't ended. No rate was checked for a precursor of Mo, Ru or Hf, on a native oxide, or for any precursor on a layer. The SiO₂ slab isn't in its lowest form. The values here count from the slab as it was prepared, unless they say otherwise.", "definitions": "Energies are electronic ones, in eV, with no zero-point term. A binding energy, a top and a reaction energy count from the surface and the molecule apart, and are negative where they lie lower. A reaction's top is its highest saddle, or what stands in for one, and its products may lie higher still. Its barrier is that top above the whole molecule's bound state, as it's given. No barrier was searched between that state and the gas or a path's start, so the desorption barrier is taken as the binding's size. A reaction's values are those of the site where its path was followed, and its product may lie lower at another. A table of the fastest reaction's rates takes each method's own fastest at each temperature. But on a layer each reaction's way in from the gas was followed too, and gives the top where it's the harder step. A layer's loss counts from the intact layer, with any co-reactant apart. It's that of one of the better-held molecules, so a weaker one may go sooner, and the last ones later. A method that has no value for it is given r²SCAN+rVV10's in the fates. Those and the uptakes are a freshly dosed layer's, before any co-reactant. A star marks what is bound to the surface, and ·H a molecule or ligand that has taken up a hydrogen.", "rates": {"about": "Rates are by transition-state theory, from each named method's energies on r²SCAN+rVV10's structures, with a value for each temperature. The spread is the range of the methods' logarithms. rev-vdW-DF2 and optB88-vdW are close kin, so their agreement shows little. Gases are ideal, with their translation, rigid rotation, symmetry number and spin. Calculated vibrations are r²SCAN+rVV10's harmonic ones, of the whole molecule and of the surface's light atoms that it engages. A small imaginary one counts as real, and any under 50 cm⁻¹ is raised to that. Estimated vibrations come from a rule of ours, which turns a gas's rigid motions into soft vibrations and is fitted to calculated ones, so their prefactors are only typical ones. On 919 calculated states, most of them outside that fit, it misses the free energy's thermal part by 12% on average (about 13-fold in a rate at 280 °C), and by far more with bulky ligands, so it's shifted to match a like calculated state where there is one. For a bulky precursor that is bonded or reacting on an insulator's layer, that shift instead comes from fits of ours to how tightly its structure is held, made on about 4,000 calculated states. With each face left out in turn, they miss those states' thermal part by 5% on average (about threefold in a rate at 250 °C). They're less sure in the most crowded states, and at a top that is no saddle. On a conductor's layer the same fits are used, and are less sure, since they were made on insulators. They're corrected there by half of their mean miss on the clean face, for that precursor or else for others. Every site is taken to cover 0.2 nm², to match the calculated one, to ignore its neighbours and to trap each molecule that strikes it while it's empty. Desorption follows from that by detailed balance. “At once” marks a constant over kT/h, about 10¹³ s⁻¹, where this theory fails and no spread is given. A reaction's rate is how fast an unreacted site is converted for good, if that were its only reaction. A product can fall back until its by-product leaves, or until a further step uses it up, which is assumed to take a second. Only the time that a site spends unreacted is counted, so a rate can exceed that step's. A layer's group that leaves as a molecule counts as lost only once it's in the gas. An H atom that splits off an arriving molecule on a metal is assumed not to return. The rate includes the wait for a molecule, so it can't exceed the collisions, and methods that all reach that limit may still differ on the barrier. Tunnelling, other conformers and a weakly bound molecule's free gliding are left out, so the spread isn't the whole error. These are single steps on an ideal face, and not rates of growth.", "celsius": [150, 250, 350], "pressures_Pa": {"precursor": 10, "inhibitor": 100, "co-reactant": 100}}, "surfaces": {"Mo(110)": {"is": "bare Mo(110)", "work_function_eV": {"r²SCAN+rVV10": 4.75}}, "SiO₂": {"is": "amorphous SiO₂ with 4.1 OH per nm²", "note": "This is one patch of 1.5 nm² of one glass, whose sites differ from each other and from other patches'. It has strained small rings, and hollows about 5 Å deep.", "slab's_band_edges_from_the_vacuum_eV": {"r²SCAN+rVV10": {"highest_filled": -8.15, "lowest_empty": -1.93}, "HSE06-D3(BJ)": {"highest_filled": -9.09, "lowest_empty": -1.75}}}}, "precursor_on_the_clean_surfaces": {"Mo(110)": {"cell": "1.54 nm², 88 atoms before the gas, 3×3 k-points and 510 eV", "whole_molecule": {"held_by": "3 bonds between its Al and the face's Mo and 3 bonds between its C and the face's Mo", "shortest_distances_Å": {"its Al to the face's Mo": 2.7, "its C to the face's Mo": 2.59}, "its_most_stretched_bond": "C–H, by 4%", "binding_energy_eV": {"r²SCAN+rVV10": -3.04, "rev-vdW-DF2": -2.59, "optB88-vdW": -2.58, "spread": "0.46 eV (15%)"}, "vibrations": "calculated", "desorption": {"log10_prefactor_per_second_at_250_C": 20.8, "log10_rate_constant_per_second": {"r²SCAN+rVV10": [-16.1, -9.0, -4.3], "rev-vdW-DF2": [-10.7, -4.7, -0.6], "optB88-vdW": [-10.6, -4.6, -0.5], "spread": [5.5, 4.4, 3.8]}}}, "fastest_reaction_by_r²SCAN+rVV10_at_250_C": {"equation": "Al(iBu)₃ → C₁₂H₂₆Al* + H*, by C–H scission", "doubts": ["Some of these results are doubtful; see the notes after them."], "sort": "scission of one of its C–H bonds", "lengths_at_its_top_Å": {"C–H, parting": 1.68}, "barrier_eV": {"r²SCAN+rVV10": 0.48, "rev-vdW-DF2": 0.46, "optB88-vdW": 0.51, "spread": "0.05 eV (10%)"}, "top_eV": {"r²SCAN+rVV10": -2.56, "rev-vdW-DF2": -2.13, "optB88-vdW": -2.06, "spread": "0.50 eV (20%)"}, "vibrations": "calculated and estimated", "log10_prefactor_per_second_at_250_C": 13.2, "notes_on_the_results": {"doubts": ["Another proposed path, which might be lower, came to nothing in DFT.", "Its reaction energy is that of a lower form of the product, to which no way was calculated."]}}, "log10_rate_of_the_fastest_reaction_per_site_per_second": {"r²SCAN+rVV10": [4.3, 4.2, 4.2], "rev-vdW-DF2": [4.3, 4.2, 4.2], "optB88-vdW": [4.3, 4.2, 4.2], "spread": [0.0, 0.0, 0.0]}, "other_reactions": [{"equation": "Al(iBu)₃ → Al(iBu)₂* + iBu*"}]}, "SiO₂": {"cell": "1.45 nm², 101 atoms before the gas, 1×1 k-points and 540 eV", "whole_molecule": {"held_by": "1 bond between its Al and the face's O", "shortest_distances_Å": {"its Al to the face's O": 1.99}, "bader_charge_of_the_bound_molecule_e": 0.05, "binding_energy_eV": {"r²SCAN+rVV10": -1.5, "rev-vdW-DF2": -1.31, "optB88-vdW": -1.67, "HSE06-D3(BJ)": -1.55, "ωB97M-V": -1.51, "spread": "0.36 eV (24%)"}, "vibrations": "calculated", "desorption": {"log10_prefactor_per_second_at_250_C": 19.5, "log10_rate_constant_per_second": {"r²SCAN+rVV10": [2.7, 5.9, 8.1], "rev-vdW-DF2": [4.9, 7.7, 9.6], "optB88-vdW": [0.6, 4.2, 6.7], "HSE06-D3(BJ)": [2.0, 5.4, 7.6], "ωB97M-V": [2.5, 5.8, 7.9], "spread": [4.3, 3.5, 2.9]}}}, "fastest_reaction_by_r²SCAN+rVV10_at_250_C": {"equation": "O–H* + Al(iBu)₃ → O–Al(iBu)₂* + isobutane", "sort": "exchange of its iBu with the face's O–H", "lengths_at_its_top_Å": {"O–H, parting": 1.12, "Al–C, parting": 2.11, "H–C, forming": 1.51, "Al–O, forming": 1.93}, "barrier_eV": {"r²SCAN+rVV10": 0.38, "rev-vdW-DF2": 0.38, "optB88-vdW": 0.44, "HSE06-D3(BJ)": 0.45, "ωB97M-V": 0.57, "spread": "0.19 eV (50%)"}, "top_eV": {"r²SCAN+rVV10": -1.11, "rev-vdW-DF2": -0.93, "optB88-vdW": -1.23, "HSE06-D3(BJ)": -1.1, "ωB97M-V": -0.94, "spread": "0.30 eV (27%)"}, "reaction_energy_with_the_by_product_in_the_gas_eV": {"r²SCAN+rVV10": -2.65, "rev-vdW-DF2": -2.52, "optB88-vdW": -2.78, "HSE06-D3(BJ)": -2.7, "ωB97M-V": -2.64, "spread": "0.26 eV (10%)"}, "the_same_with_the_product_settled_to_a_lower_form_which_the_rates_do_not_use_eV": {"r²SCAN+rVV10": -2.78, "rev-vdW-DF2": -2.63, "optB88-vdW": -2.92, "HSE06-D3(BJ)": -2.82, "ωB97M-V": -2.76, "spread": "0.29 eV (10%)"}, "desorption_barrier_of_the_by_product_eV": {"r²SCAN+rVV10": 0.32, "rev-vdW-DF2": 0.31, "optB88-vdW": 0.43, "HSE06-D3(BJ)": 0.36, "ωB97M-V": 0.34, "spread": "0.12 eV (38%)"}, "vibrations": "calculated", "log10_prefactor_per_second_at_250_C": 11.7}, "log10_rate_of_the_fastest_reaction_per_site_per_second": {"r²SCAN+rVV10": [4.3, 4.2, 4.2], "rev-vdW-DF2": [4.3, 4.2, 3.8], "optB88-vdW": [4.3, 4.2, 4.2], "HSE06-D3(BJ)": [4.3, 4.2, 4.2], "ωB97M-V": [4.3, 4.2, 3.9], "spread": [0.0, 0.0, 0.4]}, "other_reactions": [{"equation": "Al(iBu)₃ → AlC₈H₁₈* + C₄H₉*", "doubts": ["Some of these results are doubtful; see the notes after them."], "notes_on_the_results": {"doubts": ["Its reaction energy is that of a lower form of the product, to which no way was calculated."]}}]}}, "inhibitor_on_the_clean_surfaces": {"Mo(110)": {"cell": "1.12 nm², 64 atoms before the gas, 3×3 k-points and 510 eV", "whole_molecule": {"held_by": "10 bonds between its C and the face's Mo and 1 bond between its N and the face's Mo", "shortest_distances_Å": {"its C to the face's Mo": 2.2, "its N to the face's Mo": 2.3}, "its_most_stretched_bond": "C–C, by 5%", "bader_charge_of_the_bound_molecule_e": -0.97, "binding_energy_eV": {"r²SCAN+rVV10": -3.47, "rev-vdW-DF2": -3.16, "optB88-vdW": -2.94, "spread": "0.53 eV (15%)"}, "vibrations": "calculated", "desorption": {"log10_prefactor_per_second_at_250_C": 19.2, "log10_rate_constant_per_second": {"r²SCAN+rVV10": [-22.3, -14.3, -9.0], "rev-vdW-DF2": [-18.6, -11.3, -6.4], "optB88-vdW": [-16.0, -9.2, -4.7], "spread": [6.3, 5.1, 4.3]}}}, "fastest_reaction_by_r²SCAN+rVV10_at_250_C": {"equation": "aniline → NHPh* + H*, by N–H scission", "doubts": ["Some of these results are doubtful; see the notes after them."], "sort": "scission of its N–H bond", "lengths_at_its_top_Å": {"N–H, parting": 1.4}, "bader_charge_of_the_gas's_atoms_at_its_end_e": -1.69, "barrier_eV": {"r²SCAN+rVV10": 0.92, "rev-vdW-DF2": 0.9, "optB88-vdW": 0.92, "spread": "0.02 eV (2%)"}, "reaction_energy_eV": {"r²SCAN+rVV10": -3.72, "rev-vdW-DF2": -3.34, "optB88-vdW": -3.16, "spread": "0.56 eV (15%)"}, "vibrations": "calculated", "log10_prefactor_per_second_at_250_C": 13.4, "notes_on_the_results": {"doubts": ["By r²SCAN+rVV10 at 250 °C its H could return within a second, so its rate holds only if that H is carried off.", "Its reaction energy is that of a lower form of the product, to which no way was calculated."]}}, "log10_rate_of_the_fastest_reaction_per_site_per_second": {"r²SCAN+rVV10": [4.4, 5.3, 5.3], "rev-vdW-DF2": [4.6, 5.3, 5.3], "optB88-vdW": [4.4, 5.3, 5.3], "spread": [0.2, 0.0, 0.0]}, "other_reactions": [{"equation": "aniline → C₆H₆N* + H*, by C–H scission", "r²SCAN+rVV10": {"reaction_energy_eV": -3.48}}]}, "SiO₂": {"cell": "1.45 nm², 101 atoms before the gas, 1×1 k-points and 540 eV", "whole_molecule": {"held_by": "1 hydrogen bond between its N and the face's H", "shortest_distances_Å": {"its N to the face's H": 1.73}, "bader_charge_of_the_bound_molecule_e": 0.11, "binding_energy_eV": {"r²SCAN+rVV10": -1.13, "rev-vdW-DF2": -1.03, "optB88-vdW": -1.3, "HSE06-D3(BJ)": -1.16, "ωB97M-V": -1.17, "spread": "0.27 eV (24%)"}, "vibrations": "calculated", "desorption": {"log10_prefactor_per_second_at_250_C": 17.4, "log10_rate_constant_per_second": {"r²SCAN+rVV10": [5.1, 7.5, 9.0], "rev-vdW-DF2": [6.3, 8.5, 9.9], "optB88-vdW": [3.1, 5.8, 7.7], "HSE06-D3(BJ)": [4.7, 7.2, 8.8], "ωB97M-V": [4.7, 7.1, 8.7], "spread": [3.2, 2.7, 2.2]}}}, "fastest_reaction_by_r²SCAN+rVV10_at_250_C": {"equation": "OH* + aniline → NHPh* + H₂O", "doubts": ["Some of these results are doubtful; see the notes after them."], "sort": "condensation of its N–H with the face's O–H group", "lengths_at_its_top_Å": {"N–H, parting": 1.34, "O–H, parting": 1.34, "Si–N, forming": 1.85, "H–O, forming": 1.18}, "barrier_eV": {"r²SCAN+rVV10": 1.66, "rev-vdW-DF2": 1.54, "optB88-vdW": 1.68, "HSE06-D3(BJ)": 1.67, "ωB97M-V": 1.8, "spread": "0.26 eV (16%)"}, "desorption_barrier_of_the_by_product_eV": {"r²SCAN+rVV10": 0.5, "rev-vdW-DF2": 0.38, "optB88-vdW": 0.46, "HSE06-D3(BJ)": 0.39, "ωB97M-V": 0.47, "spread": "0.12 eV (24%)"}, "vibrations": "calculated", "log10_prefactor_per_second_at_250_C": 11.8, "notes_on_the_results": {"doubts": ["An approximate top stands in for its transition state, so its rate is rough.", "Its top is a saddle that a separate search of ours found, and wasn't converged again here."]}}, "log10_rate_of_the_fastest_reaction_per_site_per_second": {"r²SCAN+rVV10": [-6.4, -4.9, -4.1], "rev-vdW-DF2": [-5.8, -4.7, -4.0], "optB88-vdW": [-6.5, -3.6, -3.0], "HSE06-D3(BJ)": [-6.5, -4.7, -4.0], "ωB97M-V": [-8.1, -5.9, -5.0], "spread": [2.3, 2.3, 2.0]}, "other_reactions": [{"equation": "aniline → NHPh* + H*, by N–H scission, opening one of the face's Si–O bonds", "r²SCAN+rVV10": {"reaction_energy_eV": -0.46}, "notes_on_the_results": {"doubts": ["At 250 °C its product mostly falls back."]}}]}}, "inhibitor_layers": {"Mo(110)": {"form": "a layer of C₆H₆N from aniline, held by N–Mo and C–Mo bonds (aniline → C₆H₆N* + ½ H₂)", "molecules_in_the_cell": 4, "molecules_per_nm2": 2.6, "height_Å": 2.8, "bonds_to_the_face": {"N–Mo": {"for_each_molecule": 2.2, "mean_Å": 2.29}, "C–Mo": {"for_each_molecule": 9.5, "mean_Å": 2.43}}, "share_of_the_face_hidden_from_above": 0.93, "widest_opening_from_above_Å": 1.1, "widest_opening_with_one_missing_Å": 4.7, "energy_of_adding_the_first_eV": {"r²SCAN+rVV10": -3.3, "rev-vdW-DF2": -3.06, "optB88-vdW": -2.84, "spread": "0.46 eV (14%)"}, "loss_by_H₂O": {"equation": "C₆H₆N* + H₂O → aniline + OH*", "doubts": ["Some of these results are doubtful; see the notes after them."], "top_eV": {"r²SCAN+rVV10": 0.91, "rev-vdW-DF2": 1.06, "optB88-vdW": 1.07, "spread": "0.16 eV (18%)"}, "note": "In r²SCAN+rVV10 its top is crossed far faster than this, and the rate is set by the escape of what leaves.", "reaction_energy_with_the_by_product_adsorbed_eV": {"r²SCAN+rVV10": 0.42, "rev-vdW-DF2": 0.57, "optB88-vdW": 0.59, "spread": "0.17 eV (40%)"}, "reaction_energy_with_the_by_product_in_the_gas_eV": {"r²SCAN+rVV10": 2.07, "rev-vdW-DF2": 1.86, "optB88-vdW": 1.59, "spread": "0.48 eV (23%)"}, "the_same_with_the_product_settled_to_a_lower_form_which_the_rates_do_not_use_eV": {"r²SCAN+rVV10": 1.45, "rev-vdW-DF2": 1.27, "optB88-vdW": 1.01, "spread": "0.44 eV (30%)"}, "vibrations": "calculated", "notes_on_the_results": {"doubts": ["The layer is crowded, in that its weakest molecule gains 0.5 eV less than a lone one in r²SCAN+rVV10. Any one molecule's loss can relieve that, so a fast loss may only thin the layer."]}}}, "SiO₂": {"form": "a layer of C₆H₆N from aniline, held by N–Si bonds, in place of some of the face's OH (aniline + OH* → C₆H₆N* + H₂O)", "molecules_in_the_cell": 5, "molecules_per_nm2": 3.4, "height_Å": 3.9, "bonds_to_the_face": {"N–Si": {"mean_Å": 1.7}}, "hydrogen_bonds": {"the face's O–H to its N": {"for_each_molecule": 0.2, "mean_Å": 1.78}, "its N–H to the face's O": {"for_each_molecule": 0.2, "mean_Å": 2.17}}, "share_of_the_face_hidden_from_above": 0.81, "widest_opening_from_above_Å": 3.2, "widest_opening_with_one_missing_Å": 4.3, "energy_of_adding_the_first_eV": {"r²SCAN+rVV10": 0.11, "rev-vdW-DF2": 0.12, "optB88-vdW": -0.07, "HSE06-D3(BJ)": -0.05, "ωB97M-V": 0.0, "spread": "0.19 eV (173%)"}, "notes_on_the_results": {"doubts": ["By r²SCAN+rVV10 this form wouldn't be taken up in 100 s at 100 Pa and then stay for a second, between 100 and 300 °C, so the layer may not form.", "At 200 °C, with the inhibitor at 100 Pa and what it gives off at 0.1 Pa, this layer's free energy is about 0.4 eV a cell above that of a layer of 1 molecule, by r²SCAN+rVV10 and a lone molecule's thermal terms. So it would fill only with more of the inhibitor, or less of that gas."]}}}, "precursor_on_a_full_layer": {"Mo(110)": {"cell": "1.54 nm², with 140 atoms in the slab and its layer, 2×2 k-points and a cutoff of 510 eV", "whole_molecule": {"held_by": "no bond or hydrogen bond, going by distances", "shortest_distances_Å": {"its Al to an inhibitor's C": 2.8}, "height_of_its_Al_above_the_undisturbed_layer's_highest_heavy_atom_Å": 2.6, "bader_charge_of_the_bound_molecule_e": -0.01, "binding_energy_eV": {"r²SCAN+rVV10": -1.15, "rev-vdW-DF2": -1.0, "optB88-vdW": -1.32, "spread": "0.32 eV (28%)"}, "vibrations": "estimated", "desorption": {"log10_prefactor_per_second_at_250_C": 19.4, "log10_rate_constant_per_second": {"r²SCAN+rVV10": [7.1, 9.5, 11.1], "rev-vdW-DF2": [8.9, 10.9, 12.3], "optB88-vdW": [5.0, 7.8, 9.7], "spread": [3.9, 3.1, 2.6]}}}, "fastest_reaction_by_r²SCAN+rVV10_at_250_C": {"equation": "[C₆H₅N]H* + Al(iBu)₃ → [C₆H₅N]Al(iBu)₂* + isobutane, where the inhibitor's group is in square brackets", "sort": "an attack at the inhibitor's own N–H", "lengths_at_its_top_Å": {"N–H, parting": 1.38, "Al–C, parting": 2.21, "H–C, forming": 1.41, "Al–N, forming": 3.11}, "barrier_eV": {"r²SCAN+rVV10": 1.14, "rev-vdW-DF2": 1.14, "optB88-vdW": 1.25, "spread": "0.11 eV (10%)"}, "reaction_energy_with_the_by_product_in_the_gas_eV": {"r²SCAN+rVV10": -1.35, "rev-vdW-DF2": -1.23, "optB88-vdW": -1.43, "spread": "0.20 eV (15%)"}, "desorption_barrier_of_the_by_product_eV": {"r²SCAN+rVV10": 0.41, "rev-vdW-DF2": 0.37, "optB88-vdW": 0.52, "spread": "0.15 eV (37%)"}, "vibrations": "estimated", "log10_prefactor_per_second_at_250_C": 11.1}, "log10_rate_of_the_fastest_reaction_per_site_per_second": {"r²SCAN+rVV10": [-3.0, -3.2, -3.4], "rev-vdW-DF2": [-4.7, -4.6, -4.6], "optB88-vdW": [-2.3, -2.6, -2.9], "spread": [2.4, 2.0, 1.7]}}, "SiO₂": "It wasn't calculated, since this layer isn't shown to stay at any of these temperatures, by any of the methods."}, "precursor_on_a_layer_with_one_molecule_missing": {"Mo(110)": {"cell": "1.54 nm², with 127 atoms in the slab and its layer, 2×2 k-points and a cutoff of 510 eV", "not_searched": ["No further reaction was searched, since in the learned potential the precursor reacts freely with the face itself."], "whole_molecule": {"held_by": "bonding of its Al to the face's Mo", "shortest_distances_Å": {"its Al to the face's Mo": 2.98}, "height_of_its_Al_above_the_undisturbed_layer's_highest_heavy_atom_Å": 0.4, "bader_charge_of_the_bound_molecule_e": -0.29, "binding_energy_eV": {"r²SCAN+rVV10": -1.89, "rev-vdW-DF2": -1.59, "optB88-vdW": -1.86, "spread": "0.30 eV (16%)"}, "vibrations": "estimated", "desorption": {"log10_prefactor_per_second_at_250_C": 19.4, "log10_rate_constant_per_second": {"r²SCAN+rVV10": [-1.8, 2.3, 5.0], "rev-vdW-DF2": [1.8, 5.2, 7.5], "optB88-vdW": [-1.4, 2.6, 5.3], "spread": [3.6, 2.9, 2.5]}}}, "fastest_reaction_by_r²SCAN+rVV10_at_250_C": {"equation": "Al(iBu)₃ → Al(iBu)₂* + iBu*", "doubts": ["Some of these results are doubtful; see the notes after them."], "sort": "scission of its Al–iBu bond", "lengths_at_its_top_Å": {"Al–C, parting": 2.6}, "barrier_eV": {"r²SCAN+rVV10": 0.43, "rev-vdW-DF2": 0.46, "optB88-vdW": 0.56, "spread": "0.13 eV (30%)"}, "top_eV": {"r²SCAN+rVV10": -1.47, "rev-vdW-DF2": -1.14, "optB88-vdW": -1.3, "spread": "0.33 eV (22%)"}, "reaction_energy_eV": {"r²SCAN+rVV10": -1.95, "rev-vdW-DF2": -1.57, "optB88-vdW": -1.67, "spread": "0.38 eV (19%)"}, "vibrations": "estimated", "log10_prefactor_per_second_at_250_C": 9.5, "notes_on_the_results": {"doubts": ["By r²SCAN+rVV10 at 250 °C its product mostly falls back, so its rate rests on the assumed further step, and would be higher if that is quicker, as when its parts move apart on the metal or one of them desorbs."]}}, "log10_rate_of_the_fastest_reaction_per_site_per_second": {"r²SCAN+rVV10": [-1.5, -1.8, -2.9], "rev-vdW-DF2": [-2.5, -3.6, -5.9], "optB88-vdW": [-4.4, -4.2, -5.1], "spread": [2.9, 2.4, 3.0]}}, "SiO₂": "It wasn't calculated, since this layer isn't shown to stay at any of these temperatures, by any of the methods."}, "comparison": {"about": "These are calculated steps on ideal slabs, and no forecast of whether or where a film grows, even where the methods agree. A rule that we built on such steps called 22 of 50 published cases of selective deposition rightly (44%), where always saying “no selectivity” gets 25. What follows comes from the same states as the rates above. The precursor's uptake is how often an empty site gains it for at least a second. Where the bound molecule stays that long, every collision is assumed to count, less any that a calculated saddle before that state turns back. Otherwise it's the collisions times the chance of its likeliest reaction that leaves its central atom there. It has a range where a product can fall back or carry that atom off, or where the whole molecule, if it ignored its neighbours, would fill most sites but leaves within a second, as the further step that uses that state up takes a second or no time. Where r²SCAN+rVV10 has a by-product leave within that second, its calculated exit is the further step, and gives no range. By our own criterion the inhibitor stays where a lone molecule takes the layer's form within 100 s at 100 Pa, and then can't return to the gas within a second. A form that loses an H to a metal, or an acidic one to a bare metallic nitride's N or a metal's adsorbed O (whose hop to the metal is assumed), stays instead unless it's over 0.2 eV uphill in free energy, with that H adsorbed or gone as H₂ at 0.1 Pa, and always where we lack the H's energy. The layer is then taken to be complete, unless heat removes one of its molecules, or takes one over the top of a scission on a metal (other than a β hydrogen's), within a second, which may only thin it, and the precursor then has no rate. Nor has it where a form that wouldn't last crosses such a top, or loses one of two fragments other than H, sooner than it returns to the gas. Otherwise, where no form stays the surface is taken to be clean, though a few molecules may still break there, and where only another form does, whose layer wasn't calculated, the precursor has no rate. A layer is full by our own cut-off on what a further molecule gains, and a missing molecule's site is as it was before the inhibitor came. Further bonds, cross-links and reactions of a molecule's leftover ligands are left out, and only a few sorts of loss were searched. A form that has given off a by-product is assumed not to return, though on a hydroxylated oxide it might, by taking a neighbouring OH's proton.", "the_inhibitor's_fate": {"Mo(110)": {"note": "These leave out its decomposition, which has no calculated rate.", "r²SCAN+rVV10": ["stays unless it decomposes", "stays unless it decomposes", "stays unless it decomposes"], "rev-vdW-DF2": ["stays unless it decomposes", "stays unless it decomposes", "stays unless it decomposes"], "optB88-vdW": ["stays unless it decomposes", "stays unless it decomposes", "stays unless it decomposes"]}, "SiO₂": {"r²SCAN+rVV10": ["reacts too slowly to stay", "reacts too slowly to stay", "reacts too slowly to stay"], "rev-vdW-DF2": ["reacts too slowly to stay", "reacts too slowly to stay", "reacts too slowly to stay"], "optB88-vdW": ["reacts too slowly to stay", "reacts too slowly to stay", "reacts too slowly to stay"], "HSE06-D3(BJ)": ["reacts too slowly to stay", "reacts too slowly to stay", "reacts too slowly to stay"], "ωB97M-V": ["reacts too slowly to stay", "reacts too slowly to stay", "reacts too slowly to stay"]}}, "log10_of_the_precursor's_uptake_on_Mo(110)_over_that_on_SiO₂": {"without the inhibitor": {"r²SCAN+rVV10": [0.0, 0.0, 0.0], "rev-vdW-DF2": [0.0, 0.0, 0.4], "optB88-vdW": [0.0, 0.0, 0.0], "spread": [0.0, 0.0, 0.4]}}, "at_250_C": {"the inhibitor": "By r²SCAN+rVV10, on Mo(110) the inhibitor stays unless it decomposes, and on SiO₂ it reacts too slowly to stay. On Mo(110) no rate is given for the layer's loss by heat. On SiO₂ the inhibitor would react in about 10^4.9 s, so a longer dose or a slightly lower barrier would leave some of it. On SiO₂ the inhibitor's own barrier is rough, as its top is no saddle.", "without the inhibitor": "By r²SCAN+rVV10, on Mo(110) the precursor binds by 3.0 eV and stays, and is assumed to be taken up at every collision, which is an upper limit, as any barrier on its way in is left out. On SiO₂ the precursor is taken up by reacting (O–H* + Al(iBu)₃ → O–Al(iBu)₂* + isobutane), at about 10^4 s⁻¹. Its calculated uptake is within tenfold on the two by all 3 methods. It's over 1 s⁻¹ on both by all 3 methods."}}, "run_times": {"about": "Measured hours of all the calculations that this pair draws on, most of which other records share. A card is a GPU.", "programs": ["dft", "dft", "PET-MAD-S 1.6.0", "simple-dftd3 1.7"], "r²SCAN+rVV10": {"core_hours": 1668.39}, "rev-vdW-DF2": {"core_hours": 125.39}, "optB88-vdW": {"core_hours": 139.94}, "HSE06-D3(BJ)": {"core_hours": 17.8, "card_hours": 0.09}, "ωB97M-V": {"core_hours": 52.71, "card_hours": 0.17}, "searches, and other runs": {"core_hours": 423.16, "card_hours": 0.21}}}